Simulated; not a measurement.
{"material": "amorphous Zn₅₂Ga₂₈Sn₁₁Al₉ oxide", "family": "amorphous oxide semiconductors", "design": {"base": "Zn", "second": "Al", "second_percent": 9, "third": "Ga", "third_percent": 28, "fourth": "Sn", "fourth_percent": 11}, "nominal_atomic_percent": {"Al": 3.92, "Ga": 12.2, "O": 56.43, "Sn": 4.79, "Zn": 22.66}, "method": "One cell of this glass, which learned potentials quenched from the melt and DFT then relaxed. One cell's values scatter about the glass's. Springs kept the hot anions from pairing. So fast a quench leaves more disorder than a real glass has, and the composition may really crystallise or unmix. VASP then calculated the cells in r²SCAN+rVV10 at one k-point, without spin. A cell counts as relaxed if no force is over 0.15 eV/Å. A learned potential proposes how the ions follow a strain or a field, and directions in which it slides are pinned. That can leave one cell's modulus a fifth too high. The moduli are Voigt's averages, an upper bound. Neighbours are counted within 1.32 times the cation's usual distance to its three nearest anions, and their means are over the cations. The mean bond length averages each kind of bond's median. The formation energy is from the elements' crystals and molecules, whose runs had their own cutoff and k-meshes, with no correction. The electrons' responses are plain r²SCAN's. The spectrum is of independent electrons on a finer mesh, with the empty bands raised by HSE06's shift. Tauc's line is fitted where α is 30,000 to 200,000 per cm, and no gap is given where it ends well below the cells' lowest transitions. The index is at 633 nm, from ε∞ in a finite field, with that spectrum's dispersion.", "check_against_measurements": {"summary": "Against measurements on dense films and bulk glasses of oxides and oxynitrides, this method's mean error, and its root-mean-square error in a change, were: density 1% low and 5% (45 cases); Young's modulus 18% low and 21% (29 cases); index 1% high and 3% (34 cases); dielectric constant κ 3% low and 37% (76 cases); Tauc gap 13% low and 23% (31 cases, and 1 with no value). Over amorphous materials of all sorts, they were 1% high and 2% for 50 bond lengths, and 1% high and 13% for 53 coordination numbers. No formation energy or thermal conductivity was compared.", "properties": {"density": {"bar": "met", "least_change_taken_as_resolved": "12%"}, "Young's modulus": {"bar": "missed, with an error in a change of 21% (23% among films), against a bar of 11% and 64% for predicting no change", "least_change_taken_as_resolved": "26%"}, "refractive index": {"bar": "missed, with an error in a change of 4.1% among films, against a bar of 3.5% and 19% for predicting no change", "least_change_taken_as_resolved": "7%"}, "dielectric constant κ": {"bar": "missed, with an error in a change of 37% (45% among films), against a bar of 15% and 90% for predicting no change", "least_change_taken_as_resolved": "57%"}, "mean bond length": {"bar": "missed, with an error in a change of 2.7% among films, against a bar of 2% and 22% for predicting no change", "least_change_taken_as_resolved": "4%"}, "mean coordination number": {"bar": "missed, with an error in a change of 13% (15% among films), against a bar of 10% and 69% for predicting no change", "least_change_taken_as_resolved": "17%"}}}, "atoms_in_the_cell": {"Al": 3, "Ga": 13, "O": 57, "Sn": 5, "Zn": 23}, "density_g_per_cm3": 5.427, "youngs_modulus_gpa": 95.608, "mean_coordination": 4.477, "mean_bond_length_angstrom": 1.954, "formation_energy_ev_per_atom": -1.849, "bulk_modulus_gpa": 103.183, "shear_modulus_gpa": 35.527, "failures": [], "structure_from_the_learned_potential": {"cubic_cell_side_angstrom": 10.74, "positions_angstrom": {"Al": [[7.038, 2.208, 1.997], [2.688, 0.836, 9.966], [1.985, 1.249, 2.174]], "Ga": [[10.226, 5.628, 6.522], [4.995, 7.076, 4.288], [5.735, 1.18, 9.493], [5.623, 7.801, 1.669], [3.101, 0.812, 7.147], [0.134, 2.398, 10.273], [7.601, 10.385, 6.985], [0.986, 8.535, 10.231], [4.794, 1.422, 4.295], [0.968, 4.179, 1.755], [7.992, 7.654, 3.375], [5.652, 4.034, 7.711], [9.393, 8.319, 7.996]], "O": [[7.418, 0.568, 5.405], [0.693, 4.865, 7.766], [1.028, 6.595, 5.847], [3.068, 6.859, 7.765], [4.122, 9.189, 1.905], [7.189, 0.631, 8.457], [4.56, 0.765, 5.979], [6.06, 0.959, 3.03], [5.864, 5.841, 7.982], [2.107, 9.958, 9.972], [6.487, 8.849, 7.111], [3.81, 5.652, 5.11], [2.319, 7.367, 10.666], [2.015, 2.944, 2.73], [0.481, 8.231, 8.403], [7.446, 7.306, 1.598], [6.593, 6.249, 4.848], [4.134, 4.732, 10.45], [9.832, 6.104, 0.102], [9.418, 6.539, 3.769], [9.415, 2.161, 7.187], [3.323, 0.661, 3.476], [8.407, 1.028, 1.857], [5.298, 10.213, 10.215], [1.238, 4.112, 10.725], [9.975, 3.906, 2.216], [1.907, 3.792, 5.479], [7.159, 3.904, 1.37], [4.743, 3.251, 3.92], [6.293, 8.505, 3.538], [3.906, 8.451, 4.959], [3.752, 3.897, 7.708], [1.778, 5.479, 2.831], [1.352, 9.25, 5.244], [4.518, 6.527, 2.549], [9.399, 9.873, 6.993], [3.955, 1.276, 8.77], [8.933, 6.794, 7.06], [1.082, 10.644, 3.018], [5.268, 7.63, 10.52], [0.419, 1.557, 1.197], [3.145, 1.147, 0.861], [10.281, 9.037, 0.56], [5.92, 1.788, 0.583], [1.321, 1.053, 6.649], [9.447, 3.531, 9.87], [10.052, 1.658, 4.596], [3.236, 9.682, 7.439], [6.358, 3.035, 9.081], [1.639, 2.056, 9.261], [7.681, 3.137, 3.744], [9.627, 4.226, 5.508], [8.239, 8.499, 9.377], [9.854, 0.901, 9.594], [6.665, 3.465, 6.261], [8.987, 9.253, 3.446], [1.541, 8.051, 2.754]], "Sn": [[3.026, 4.239, 3.886], [2.562, 5.2, 6.776], [1.933, 8.284, 6.902], [8.287, 2.406, 5.561], [2.762, 9.442, 3.576]], "Zn": [[9.908, 1.966, 2.694], [3.725, 8.941, 10.567], [0.303, 0.076, 5.006], [6.225, 4.364, 4.569], [4.467, 6.284, 9.336], [6.95, 6.804, 6.755], [8.757, 4.616, 0.68], [8.766, 7.64, 0.261], [2.767, 6.794, 1.658], [10.523, 0.588, 7.845], [0.024, 5.167, 9.528], [5.719, 3.84, 0.134], [8.309, 2.292, 8.861], [0.365, 2.784, 6.069], [10.627, 9.186, 2.481], [4.868, 0.293, 1.416], [0.591, 6.837, 3.928], [4.863, 9.517, 6.323], [6.384, 8.873, 9.352], [9.459, 0.104, 0.51], [8.994, 4.693, 3.677], [2.883, 3.596, 9.589], [7.496, 10.454, 3.557]]}}, "structure_relaxed_by_dft": {"cubic_cell_side_angstrom": 10.694, "positions_angstrom": {"Al": [[7.025, 2.208, 2.019], [2.679, 0.913, 9.919], [1.975, 1.229, 2.15]], "Ga": [[10.215, 5.522, 6.486], [4.933, 7.043, 4.294], [5.743, 1.184, 9.491], [5.456, 7.778, 1.502], [3.219, 0.693, 7.135], [0.135, 2.472, 10.194], [7.568, 10.359, 6.986], [0.96, 8.566, 10.153], [4.76, 1.397, 4.264], [0.952, 4.116, 1.761], [7.836, 7.671, 3.649], [5.662, 4.013, 7.652], [9.384, 8.246, 7.941]], "O": [[7.435, 0.603, 5.421], [0.703, 4.885, 7.797], [1.063, 6.516, 5.792], [3.066, 6.802, 7.719], [4.125, 9.139, 1.93], [7.204, 0.616, 8.483], [4.656, 0.701, 5.939], [6.026, 0.938, 3.003], [5.873, 5.823, 7.891], [2.067, 10.0, 9.833], [6.507, 8.792, 7.135], [3.862, 5.572, 5.109], [2.331, 7.432, 10.6], [2.009, 2.906, 2.741], [0.518, 8.206, 8.319], [7.289, 7.765, 1.805], [6.625, 6.211, 4.709], [4.119, 4.786, 10.445], [9.678, 6.147, 0.17], [9.328, 6.556, 3.673], [9.45, 2.138, 7.151], [3.25, 0.647, 3.508], [8.378, 1.008, 1.851], [5.315, 10.144, 10.213], [1.218, 4.231, 10.682], [9.911, 3.853, 2.215], [1.922, 3.737, 5.45], [7.087, 3.937, 1.42], [4.742, 3.219, 3.846], [6.278, 8.666, 4.205], [3.68, 8.316, 4.948], [3.764, 3.891, 7.702], [1.793, 5.436, 2.817], [1.214, 9.25, 5.231], [4.522, 6.512, 2.533], [9.387, 9.822, 6.902], [3.99, 1.257, 8.757], [8.93, 6.752, 6.946], [1.056, 10.537, 2.808], [5.252, 7.57, 10.352], [0.436, 1.643, 1.163], [3.163, 1.153, 0.862], [10.188, 9.033, 0.529], [5.913, 1.81, 0.598], [1.455, 0.975, 6.733], [9.386, 3.585, 9.806], [10.02, 1.484, 4.593], [3.402, 9.526, 7.385], [6.363, 3.042, 9.049], [1.674, 2.162, 9.239], [7.669, 3.077, 3.706], [9.623, 4.175, 5.399], [8.236, 8.446, 9.327], [9.851, 0.935, 9.526], [6.682, 3.465, 6.205], [9.019, 9.273, 3.689], [1.473, 7.964, 2.737]], "Sn": [[3.035, 4.207, 3.862], [2.538, 5.145, 6.757], [1.998, 8.253, 6.79], [8.332, 2.428, 5.537], [2.604, 9.416, 3.583]], "Zn": [[9.904, 1.893, 2.716], [3.705, 8.951, 10.334], [10.233, 10.245, 5.029], [6.226, 4.317, 4.489], [4.418, 6.249, 9.186], [6.958, 6.786, 6.686], [8.691, 4.577, 0.685], [8.605, 7.678, 0.366], [2.713, 6.77, 1.628], [10.611, 0.581, 7.83], [10.669, 5.276, 9.527], [5.679, 3.832, 0.135], [8.307, 2.307, 8.784], [0.529, 2.484, 5.867], [10.512, 9.079, 2.43], [4.862, 0.268, 1.412], [0.559, 6.731, 3.9], [5.0, 9.394, 6.035], [6.366, 8.839, 9.219], [9.421, 0.161, 0.481], [8.916, 4.706, 3.612], [2.857, 3.688, 9.572], [7.386, 10.392, 3.633]]}}, "run_times": ["melt and quench on the learned potential PET-MAD-S 1.6 (with VASP's single points, to correct its pressure), 6 runs (96 to 101 atoms): 3,059 to 3,977 s each on 16 vCPUs (AMD EPYC).", "r²SCAN+rVV10 relaxation in VASP, 6 runs (96 to 101 atoms): 960 to 4,771 s each on 16 vCPUs (AMD EPYC, Intel Xeon).", "r²SCAN response to a field in VASP, 4 runs (96 to 101 atoms): 1,169 to 2,668 s each on 16 vCPUs (AMD EPYC, Intel Xeon).", "r²SCAN+rVV10 force constants in VASP, 4 runs (96 to 101 atoms): 1,520 to 2,178 s each on 16 vCPUs (AMD EPYC).", "r²SCAN+rVV10 elastic constants in VASP, 6 runs (96 to 101 atoms): 2,875 to 6,170 s each on 16 vCPUs (AMD EPYC, Intel Xeon).", "HSE06 levels in VASP, 4 runs (96 to 101 atoms): 235 to 391 s each on 16 vCPUs (AMD EPYC, Intel Xeon).", "r²SCAN optical spectrum in VASP, 4 runs (96 to 101 atoms): 1,082 to 1,945 s each on 16 vCPUs (AMD EPYC, Intel Xeon)."]}